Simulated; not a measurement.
{"formula": "TeO2", "space_group": "P4_12_12", "property": "a dopant's or impurity's charge states, levels and formation energy", "of": {"defect": "H on O's site"}, "series": ["Guests on O's site in TeO2 (P4_12_12)", "H on O's site in different crystals"], "results": {"r²SCAN": {"method": {"name": "r²SCAN supercell at one k-point, searched from several starting structures in PBEsol, corrected for its size, and set against HSE06's band edges, with the energies of the states that are stable or nearly so from a larger supercell of 96 atoms", "program": "VASP 6.6.1 for the supercells and the alignment of the band edges, and our DFT code for the host's permittivities, gap in HSE06 and competing phases, with our own scripts for the search, the relaxations and the size correction", "known_error": "As it's run here, 16 levels of single donors were 0.12 eV from measured ones on average, or 39% of their mean depth. It gave no value for 4 more, which may be the harder ones. The tests of the method as it's run here weren't blind: the calculation, and our rules for which values count, were refined after results on those cases had been seen, though nothing was fitted to them. With earlier builds and no larger supercell, a blind test missed our pass mark on 20 donors, whose depths were 0.15 eV from measured ones on average (75% of the mean depth). Formation energies were checked only for 8 interstitial 3d metals in Si, and were 0.43 eV (16%) from measured ones on average, and mostly too low.", "formation_energies": "They are VASP's, all lowered by 0.14 eV, which is our DFT code's difference from it on single points at a charge of +1, each with its own elements. That is because VASP's PAW files here are lighter."}, "values": {"host_band_gap_in_HSE06_eV": 4.17, "stable_charges": [1, -1], "transition_levels": [{"charges": "+1/-1", "above_valence_band_eV": 2.92, "below_conduction_band_eV": 1.25}], "formation_energy_with_fermi_level_at_valence_band_top_eV": {"+1": -0.39, "0": 2.74, "-1": 5.44}, "formation_energy_with_fermi_level_in_mid_gap_eV": 1.69, "growth_for_these_energies": {"favours_the_defect": "most", "chemical_potentials_from_elements_at_0_K_eV": {"H": -0.77, "O": -1.58}, "in_equilibrium_with": ["elemental Te", "solid H₂O from the Materials Project"]}, "capture_of_a_carrier": {"charge_before": -1, "captures": "hole", "zero_phonon_line_eV": 2.7, "relaxation_energy_eV": 1.06, "mean_phonon_energy_meV": 61, "huang_rhys_factor": null, "classical_barrier_to_nonradiative_capture_eV": 0.63, "emission_peak_if_radiative_eV": 1.64, "emission_width_at_300_K_eV": 0.66}}, "bader_charges": {"method": "Bader's partition of r²SCAN's density in our DFT code, on VASP's structures and spins, in units of e. They are usually much smaller than formal charges.", "by_the_cell's_charge": {"+1": {"guest": -0.29, "atom_that_it_replaces": -1.24, "nearest_neighbours": [{"element": "Te", "count": 1, "mean_charge": 2.2, "in_the_perfect_crystal": 2.48}]}, "−1": {"guest": -0.35, "atom_that_it_replaces": -1.24, "nearest_neighbours": [{"element": "Te", "count": 1, "mean_charge": 2.13, "in_the_perfect_crystal": 2.48}]}}}, "second_code": {"method": "Our DFT code repeated the stable states in r²SCAN as single points on VASP's structures and spins, with its own PAW files and its own energies of the elements. It then searched each for a lower electronic state, with the spin free and the atoms held. The structures, the band edges, any change in a larger supercell and any hydrogen-like estimate are taken from the first calculation, so those aren't checked.", "levels_above_valence_band": {"(+1/−1)": {"VASP_eV": 2.92, "dft_eV": 2.93, "difference_as_percent_of_the_gap": 0.4}}, "formation_energy_from_the_elements_in_mid_gap": {"VASP_eV": 2.64, "dft_eV": 2.51, "difference_as_percent": -5.1}, "search_by_charge": {"+1": "It found no state more than 0.05 eV lower.", "−1": "It found no state more than 0.05 eV lower."}}, "g0w0": {"method": "Our DFT code ran G₀W₀ from r²SCAN, without spin–orbit coupling, on the host's own cell, with a k-mesh of 3×3×2, and on the defect's closed shells, with the supercell's 48 sites and one k-point. A closed shell's quasiparticle gives the level with the atoms held, and our own code corrects that for the cell's size, taking its charge as a point. VASP's energy of the relaxation that follows is added where an electron leaves, and subtracted where one arrives. A level that takes several electrons at once is the mean of its steps. These levels weren't converged in the cell's size or checked against measurements, and a d or f level can depend strongly on the functional from which G₀W₀ starts.", "host's_gap_eV": 4.62, "levels": {"(+1/−1)": {"r²SCAN's_level_as_percent_of_HSE06's_gap": 70, "G₀W₀'s_level_above_its_valence_band_eV": 3.13, "as_percent_of_its_gap": 68, "steps": [{"from_charge": 1, "to_charge": 0, "G₀W₀'s_level_with_the_atoms_held_eV": 4.31, "r²SCAN's_relaxation_energy_eV": 0.78, "change_in_a_larger_supercell_eV": -0.05}, {"from_charge": -1, "to_charge": 0, "G₀W₀'s_level_with_the_atoms_held_eV": 1.75, "r²SCAN's_relaxation_energy_eV": 1.06, "change_in_a_larger_supercell_eV": -0.02}]}}}}, "HSE06": {"method": {"name": "HSE06 supercell at one k-point, with the atoms relaxed from where r²SCAN left them after a search in PBEsol, and corrected for its size, with r²SCAN's changes of energy in a larger supercell of 96 atoms", "program": "Our DFT code, after the semilocal runs in VASP 6.6.1, with our own scripts for the search, the relaxations and the size correction", "known_error": "As it's run here, 19 levels of single donors were 0.10 eV from measured ones on average, or 32% of their mean depth. It gave no value for 1 more, which may be the harder ones. The tests of the method as it's run here weren't blind: the calculation, and our rules for which values count, were refined after results on those cases had been seen, though nothing was fitted to them. With an earlier build of VASP, no larger supercell and the atoms held, a blind test missed our pass mark on 20 donors, whose depths were 0.13 eV from measured ones on average (59% of the mean depth)."}, "values": {"host_band_gap_eV": 4.2, "stable_charges": [1, -1], "transition_levels": [{"charges": "+1/-1", "above_valence_band_eV": 2.82, "below_conduction_band_eV": 1.38}]}}, "DD-RSH-CAM": {"method": {"name": "DD-RSH-CAM supercell at one k-point, with the atoms relaxed from where r²SCAN left them after a search in PBEsol, and corrected for its size, with r²SCAN's changes of energy in a larger supercell of 96 atoms", "program": "Our DFT code, after the semilocal runs in VASP 6.6.1, with our own scripts for the search, the relaxations and the size correction", "known_error": "As it's run here, 20 levels of single donors were 0.15 eV from measured ones on average, or 50% of their mean depth, and mostly too deep. The tests of the method as it's run here weren't blind: the calculation, and our rules for which values count, were refined after results on those cases had been seen, though nothing was fitted to them. With an earlier build of VASP, no larger supercell and the atoms held, a blind test missed our pass mark on 17 donors, whose depths were 0.19 eV from measured ones on average (79% of the mean depth)."}, "values": {"host_band_gap_eV": 4.97, "stable_charges": [1, -1], "transition_levels": [{"charges": "+1/-1", "above_valence_band_eV": 3.24, "below_conduction_band_eV": 1.73}]}}}, "agreement": "The functionals r²SCAN, HSE06 and DD-RSH-CAM agree that this defect can turn positive (a donor level) or negative (an acceptor level), and that it is stable at a charge of +1 and −1. A level counts here however deep it is, and needn't dope the crystal. The one level that can be compared is (+1/−1): r²SCAN, HSE06 and DD-RSH-CAM put it 70%, 67% and 65% of the way up their gaps, and differ by 5% of the gap. These results aren't independent: the hybrids start from r²SCAN's structures and spins, or from each other's, and try no other charge, and r²SCAN takes HSE06's band edges.", "formation_energy_from_the_elements_in_mid_gap": {"about": "The guest comes from its element at 0 K, and any atom that it replaces returns to its own, so no compound limits their chemical potentials. The Fermi level is in the middle of HSE06's gap, and each method has its own lowest charge there. The elements have r²SCAN's structures and magnetic orders in each method, but for weak moments and moves worth under 0.05 eV, and any change that r²SCAN found in a larger supercell is added in each. Unless it's noted otherwise, the r²SCAN and rev-vdW-DF2 values are VASP's, shifted by our DFT code's difference from it on single points in r²SCAN. The HSE06 value comes from the same code and supercells as its levels, with no dispersion forces. The rev-vdW-DF2 value comes from single points in VASP on r²SCAN's structures and spins, at each charge within 0.5 eV of the lowest in r²SCAN. HSE06's and rev-vdW-DF2's formation energies haven't been checked against measurements.", "r²SCAN": {"program": "VASP, shifted towards our DFT code", "charge": 1, "energy_eV": 2.51}, "HSE06": {"program": "our DFT code", "charge": 1, "energy_eV": 2.45, "by_charge_with_fermi_level_at_valence_band_top_eV": {"+1": 0.36, "−1": 5.99}}, "rev-vdW-DF2": {"program": "VASP, shifted towards our DFT code", "charge": 1, "energy_eV": 2.48}, "agreement": {"on_the_sign": "they agree", "spread_eV": 0.06, "spread_as_percent_of_the_mean_size": 2}}, "explaining_quantities": {"about": "These are for the first supercell, and the charges that came out stable, except those whose energy is only an estimate. Each functional relaxes from the last one's structure, and stops once it's predicted to gain under 8 meV more (16 in r²SCAN, after its first step), so distances may be a few hundredths of an Å off its own minimum, or still the last one's. One k-point can split bonds that should be equal, by as much as 6% for a soft centre in a narrow gap, and so a splitting of that size doesn't show a real distortion. A guest's move off its site may be false too. Orbitals are Kohn–Sham ones at the supercell's one k-point, which misses the band edges, and count from that functional's own valence-band top with no correction for the cell's charge, so they aren't transition levels. The nearest atoms needn't all be bonded.", "host_band_edges_on_r²SCAN's_structure_with_the_mean_potentials_aligned": {"r²SCAN": {"valence_band_top_eV": 0.0, "conduction_band_bottom_eV": 3.41}, "HSE06": {"valence_band_top_eV": -0.56, "conduction_band_bottom_eV": 3.61}}, "host_static_permittivity_in_r²SCAN_principal_values": [19.5, 19.5, 24.2], "r²SCAN": {"moments_and_shares": "within VASP's atomic spheres", "nearest_atoms_of_the_replaced_atom_Å": {"Te": [1.88, 2.12]}, "by_charge": {"+1": {"nearest_atoms_Å": {"Te": [1.69], "O": [2.46]}, "guest_off_its_site_Å": 0.38, "largest_move_of_a_host_atom_Å": 0.23, "the_cell's_moment_μB": 0, "highest_filled_orbital": {"eV": -0.06, "percent_on_the_guest": 0}, "lowest_empty_orbital": {"eV": 3.22, "percent_on_the_guest": 1}}, "-1": {"nearest_atoms_Å": {"Te": [1.71], "O": [2.38]}, "guest_off_its_site_Å": 1.0, "largest_move_of_a_host_atom_Å": 0.61, "the_cell's_moment_μB": 0, "highest_filled_orbital": {"eV": 1.58, "percent_on_the_guest": 2}, "lowest_empty_orbital": {"eV": 3.5, "percent_on_the_guest": 0}}}}, "HSE06": {"moments_and_shares": "Hirshfeld's and Voronoi's, in our DFT code", "nearest_atoms_of_the_replaced_atom_Å": {"Te": [1.87, 2.11]}, "by_charge": {"+1": {"nearest_atoms_Å": {"Te": [1.68], "O": [2.44]}, "guest_off_its_site_Å": 0.37, "largest_move_of_a_host_atom_Å": 0.24, "the_cell's_moment_μB": 0, "highest_filled_orbital": {"eV": -0.09, "percent_on_the_guest": 0}, "lowest_empty_orbital": {"eV": 4.05, "percent_on_the_guest": 10}}, "-1": {"nearest_atoms_Å": {"Te": [1.71], "O": [2.38]}, "guest_off_its_site_Å": 1.0, "largest_move_of_a_host_atom_Å": 0.6, "the_cell's_moment_μB": 0, "highest_filled_orbital": {"eV": 1.61, "percent_on_the_guest": 8}, "lowest_empty_orbital": {"eV": 4.32, "percent_on_the_guest": 1}}}}, "DD-RSH-CAM": {"moments_and_shares": "Hirshfeld's and Voronoi's, in our DFT code", "nearest_atoms_of_the_replaced_atom_Å": {"Te": [1.85, 2.09]}, "by_charge": {"+1": {"nearest_atoms_Å": {"Te": [1.69], "O": [2.44]}, "guest_off_its_site_Å": 0.35, "largest_move_of_a_host_atom_Å": 0.26, "the_cell's_moment_μB": 0, "highest_filled_orbital": {"eV": -0.11, "percent_on_the_guest": 0}, "lowest_empty_orbital": {"eV": 4.82, "percent_on_the_guest": 11}}, "-1": {"nearest_atoms_Å": {"Te": [1.71], "O": [2.36]}, "guest_off_its_site_Å": 1.04, "largest_move_of_a_host_atom_Å": 0.61, "the_cell's_moment_μB": 0, "highest_filled_orbital": {"eV": 1.63, "percent_on_the_guest": 8}, "lowest_empty_orbital": {"eV": 5.12, "percent_on_the_guest": 1}}}}}, "structure": {"host": {"relaxed_in": "r²SCAN", "relaxed_by": "our DFT code", "cell": {"a": 4.844, "c": 7.703}, "sites": [["Te", "4a", 0.0299, 0.0299, 0], ["O", "8b", 0.1388, 0.2619, 0.1841]], "starting_structure": "a measured one from the Crystallography Open Database"}, "defect_in_r²SCAN": {"supercell_vectors_Å": [[-9.689, 0.0, 0.0], [0.0, -9.689, 0.0], [-4.844, -4.844, 7.703]], "the_16_nearest_atoms_from_the_guest_by_charge_Å": {"+1": [["Te", -0.59, -1.09, -1.15], ["O", -1.81, 0.57, -1.56], ["O", 1.06, -2.26, -0.52], ["Te", 1.78, 1.55, 0.96], ["O", 1.03, 2.44, -0.52], ["O", 0.53, -0.55, -2.6], ["O", -1.87, -1.78, 1.34], ["O", 0.47, 1.9, 2.24], ["Te", -0.81, -1.3, 2.82], ["O", 2.96, 0.54, -1.55], ["Te", -3.24, 1.43, 0.86], ["Te", 1.88, 1.11, -2.98], ["O", 2.92, -1.81, 1.38], ["O", 0.5, -2.91, 2.31], ["O", -1.95, 3.04, 1.38], ["Te", 1.62, -3.41, 0.88]], "-1": [["Te", 1.5, 0.79, -0.19], ["O", 0.86, 1.76, 1.36], ["Te", -0.78, -1.89, 1.64], ["O", 0.93, 1.83, -1.68], ["Te", -0.46, -1.54, -2.32], ["O", -1.67, 2.29, 0.14], ["O", -1.88, -2.32, 0.15], ["O", 2.32, -0.62, 2.06], ["O", -2.34, -0.59, 2.14], ["Te", -3.15, 0.82, -0.43], ["O", -1.8, 0.1, -2.81], ["Te", -0.76, 3.03, 1.62], ["O", 0.53, -3.48, 1.0], ["O", 1.15, -2.98, -1.86], ["O", 2.94, -2.36, 0.11], ["O", -1.34, 1.9, 3.02]]}}}, "notes": {"on all the methods": ["Charges from +1 to −1 were calculated, in a supercell of 48 atoms whose images lie 9.7 Å apart. There, at one mean-value k-point, away from Γ, VASP relaxed 37 defect structures with PBEsol, and then, with r²SCAN, the best at each charge that the defect held. A relaxation stops, often at its first step in the second functional, once it is predicted to gain under 4 meV more in the first or 8 meV in the second (16 after its first step), and that gain is counted. One that runs out of steps may have up to 50 meV left. The size correction (after Kumagai and Oba) uses a static permittivity of 19 to 24 by axis. Of the structures in PBEsol, 20 began from random distortions, at charges of +1, 0 and −1. Where PBEsol left other forms near the best there, the lowest few were relaxed in r²SCAN too. Last, five in PBEsol began from the best structure of a nearby charge. That stage found no clearly lower state that is counted. Since the first supercell's size can decide between close structures, two more of them, at a charge of −1, were relaxed in r²SCAN in a larger one too. No clearly lower state came of that.", "Only the nearest neighbours are listed, so longer bonds may be left out.", "Every value leaves out spin–orbit coupling, which in r²SCAN narrows the host's gap by 0.09 eV (3%).", "The host was relaxed with its symmetry kept. On a coarser k-mesh that both codes took, VASP's gap with the supercell's PAW files differs from our DFT code's in HSE06 by +0.014 eV (+0.3%), and in DD-RSH-CAM by −0.061 eV (−1.2%). The conduction-band bottom is set by our DFT code's gap, so depths below it from VASP's cells would change by as much against VASP's own.", "DD-RSH-CAM's share of exact exchange comes from the electronic permittivity in r²SCAN, and wasn't made self-consistent. Fitted to the screening in the random-phase approximation on r²SCAN's bands, its inverse range is 1.34 Å⁻¹.", "The search can still miss a lower structure. In 91 settled defects of a random sample, twelve further random starting structures at each charge that they held lowered the least energy at some Fermi level by over 0.1 eV in 11, in r²SCAN's first supercell. The median of those falls was 0.4 eV (17% of the gap), and the largest 1.9 eV. Counting unstable charges too, 27 of 424 states fell by over 0.1 eV. This record's values include no such further random structures.", "To scale any error here, 0.1 eV is 2.4% of this crystal's gap in HSE06. The tests and other runs of ours that the methods' notes cite mostly used earlier builds of the programs."], "on r²SCAN": ["Aligned by the mean electrostatic potential, HSE06's valence-band top lies 0.56 eV below r²SCAN's, and its conduction-band bottom 0.20 eV above r²SCAN's, whose gap is 3.41 eV with the supercell's settings. Unless it is said below, a deep level stays put while those edges move, so its depth changes by that edge's shift.", "With r²SCAN, VASP also relaxed the states that are stable or nearly so in a larger supercell, of 96 atoms whose images lie 12.4 Å apart, and corrected them likewise. That changed their energies by +0.07 eV at +1, +0.02 eV at 0 and 0.00 eV at −1. The results include those changes, while the structures and the relaxation that follows a capture are the first cell's. Any other charge takes the change of the nearest one that was repeated. Counting from the valence-band top, the first cell alone gave (+1/−1) at 2.95 eV.", "The level (+1/−1) takes more than one electron at once (negative U), and there the charge 0 lies 0.22 eV higher.", "At a charge of +1, it has 1 Te at 1.69 Å, where O had 2 Te at 1.88 to 2.13 Å (of which 1 Te is now 2.55 Å away), and lies 0.4 Å off the site. At a charge of −1, it has 1 Te at 1.71 Å, where O had 2 Te at 1.88 to 2.13 Å (of which 1 Te is now 2.82 Å away), and lies 1.0 Å off the site.", "At a charge of −1 the defect can capture a hole from the valence-band top, which frees 2.70 eV. The atoms then move, by 5.2 amu^½ Å in mass-weighted distance, and give 1.06 eV to phonons, so the emission peaks at 1.64 eV. Of that relaxation, 0.30 eV is the correction for the cell's size, mostly for the ions' polarisation beyond it. The motion and its forces are only those within the cell. By the forces that set off that motion, the phonons' mean energy is 61 meV. That makes the band 0.60 eV wide at half its height in the cold, and 0.66 eV at 300 K. The two states' parabolas cross 0.63 eV up, which is the classical barrier to capture without light. Any error in HSE06's gap passes into these energies. This capture is at the level (0/−1), 2.70 eV above the valence-band top and 1.47 eV below the conduction-band bottom. That isn't among the levels above, since the state at a charge of 0 misses being stable by 0.22 eV where it comes nearest. In that state, with one unpaired electron and 62% of the atoms' spin on two Te, it has 2 Te at 1.82 to 2.15 Å, where O had 2 Te at 1.88 to 2.13 Å, and lies 0.3 Å off the site. Stiff modes rule the phonons' mean energy, and far softer ones the atoms' motion, so that Huang–Rhys factor can't be trusted. The hole is taken from its band's edge, though by this method it first traps itself in this crystal, by 0.35 eV, which would lower the zero-phonon line by as much. In our tests of an earlier version of this method in GaN, emission peaks were 0.15 to 0.9 eV too low, or 4 to 26% of its gap.", "H₂ and O₂ are taken as no richer than at 1000 K and 1 bar, and all else is at 0 K. With the Fermi level less than 0.39 eV above the valence-band top its energy is below zero, so it would form until it had pushed the Fermi level back.", "HSE06 often makes so wide a gap too narrow, by a few tenths of an eV or, in the widest, by over 2 eV, so levels may lie further from one edge or both than is given, and one just inside the true gap may be missed. The edges' error also passes into the formation energies of charged states, and of those with a shallow or localised carrier.", "The chemical potentials rest on energies at 0 K in r²SCAN, by our DFT code, of the elements, the host and any competing phases, each relaxed within its symmetry and searched for lower magnetic states in small cells. Those phases were picked from lists of known and predicted crystals by earlier calculations and learned potentials' estimates, so one may have been missed. Unmeasured cells that seem to be only the host with a little of the guest weren't counted.", "The potentials depend on a compound that is made of molecules, and is counted as a solid at 0 K. If it's a gas in a real growth, the defect's cost could differ by an eV or more.", "Between the charges +1 and −1 this H's Bader charge changes by only 0.06 e, so the carriers that make that difference probably lie mostly on the host's atoms."], "on HSE06": ["Our DFT code then relaxed the perfect cell and three of the defect's structures in HSE06, on the same lattice. The perfect cell's atoms moved by up to 0.02 Å, which gained 0.09 eV, and the defect's structures were given the same moves beforehand. The valence-band top and the gap of 4.20 eV are HSE06's by our DFT code for the crystal's own cell, whose atoms were relaxed likewise, but on a k-mesh and with its symmetry kept. That widened the gap by 0.03 eV.", "At each structure's end our DFT code searched for a lower electronic state, with the net spin free. The atoms were held in that search, so it can miss a state that is lower only once they have moved. For the states that count it found none more than 0.03 eV lower.", "With r²SCAN, VASP also relaxed the states that are stable or nearly so in a larger supercell, of 96 atoms whose images lie 12.4 Å apart, and corrected them likewise. That changed their energies by +0.07 eV at +1, +0.02 eV at 0 and 0.00 eV at −1. HSE06 wasn't run in that cell, and its energies at those charges are given the same changes. Any other charge takes the change of the nearest one that was repeated.", "As the Fermi level rises through the gap, the defect's charge goes from +1 to −1. (+1/−1) lies 2.82 eV above the valence-band top and 1.38 eV below the conduction-band bottom. It takes more than one electron at once (negative U), and there the charge 0 lies 0.32 eV higher.", "Counting from the valence-band top, the study from r²SCAN's energies, in HSE06's gap of 4.17 eV on r²SCAN's structure, has (+1/−1) at 2.92 eV.", "At a charge of +1, it has 1 Te at 1.68 Å, where O had 2 Te at 1.87 to 2.12 Å (of which 1 Te is now 2.58 Å away), and lies 0.4 Å off the site. At a charge of −1, it has 1 Te at 1.71 Å, where O had 2 Te at 1.87 to 2.12 Å (of which 1 Te is now 2.80 Å away), and lies 1.0 Å off the site.", "The defect's own relaxation in HSE06 gained 0.01 eV at +1, 0.01 eV at 0 and 0.03 eV at −1.", "The following capture's numbers are only for information, and aren't settled, since one of its two states isn't counted as stable. At a charge of −1 the defect can capture a hole from the valence-band top, which frees 2.50 eV. The atoms then move, by 5.3 amu^½ Å in mass-weighted distance, and give 1.08 eV to phonons, so the emission peaks at 1.42 eV. Of that relaxation, 0.31 eV is the correction for the cell's size, mostly for the ions' polarisation beyond it. The motion and its forces are only those within the cell. By the forces that set off that motion, the phonons' mean energy is 57 meV, and so the Huang–Rhys factor is 19. That makes the band 0.59 eV wide at half its height in the cold, and 0.65 eV at 300 K. The two states' parabolas cross 0.46 eV up, which is the classical barrier to capture without light. Any error in HSE06's gap passes into these energies. This capture is at the level (0/−1), 2.50 eV above the valence-band top and 1.70 eV below the conduction-band bottom. That isn't among the levels above, since the state at a charge of 0 misses being stable by 0.32 eV where it comes nearest. In that state, with one unpaired electron and 61% of the atoms' spin on two Te, it has 2 Te at 1.81 to 2.17 Å, where O had 2 Te at 1.87 to 2.12 Å, and lies 0.3 Å off the site.", "HSE06 often makes so wide a gap too narrow, by a few tenths of an eV or, in the widest, by over 2 eV, so levels may lie further from one edge or both than is given, and one just inside the true gap may be missed."], "on DD-RSH-CAM": ["Our DFT code then relaxed the perfect cell and three of the defect's structures in DD-RSH-CAM, on the same lattice. The perfect cell's atoms moved by up to 0.05 Å, which gained 0.74 eV, and the defect's structures were given the same moves beforehand. The valence-band top and the gap of 4.97 eV are DD-RSH-CAM's by our DFT code for the crystal's own cell, whose atoms were relaxed likewise, but on a k-mesh and with its symmetry kept. That widened the gap by 0.08 eV. DD-RSH-CAM's share of exact exchange falls from 100% at short range to 20% at long range, which is the inverse of the crystal's electronic permittivity, and is half way between at 0.4 Å.", "At each structure's end our DFT code searched for a lower electronic state, with the net spin free. The atoms were held in that search, so it can miss a state that is lower only once they have moved. For the states that count it found none more than 0.03 eV lower.", "With r²SCAN, VASP also relaxed the states that are stable or nearly so in a larger supercell, of 96 atoms whose images lie 12.4 Å apart, and corrected them likewise. That changed their energies by +0.07 eV at +1, +0.02 eV at 0 and 0.00 eV at −1. DD-RSH-CAM wasn't run in that cell, and its energies at those charges are given the same changes. Any other charge takes the change of the nearest one that was repeated.", "As the Fermi level rises through the gap, the defect's charge goes from +1 to −1. (+1/−1) lies 3.24 eV above the valence-band top and 1.73 eV below the conduction-band bottom. It takes more than one electron at once (negative U), and there the charge 0 lies 0.38 eV higher.", "Counting from the valence-band top, the study from r²SCAN's energies, in HSE06's gap of 4.2 eV, has (+1/−1) at 2.92 eV. That puts (+1/−1) 1.25 eV below HSE06's conduction-band bottom.", "At a charge of +1, it has 1 Te at 1.69 Å, where O had 2 Te at 1.85 to 2.10 Å (of which 1 Te is now 2.60 Å away), and lies 0.3 Å off the site. At a charge of −1, it has 1 Te at 1.71 Å, where O had 2 Te at 1.85 to 2.10 Å (of which 1 Te is now 2.83 Å away), and lies 1.0 Å off the site.", "The defect's own relaxation in DD-RSH-CAM gained 0.03 eV at +1, 0.04 eV at 0 and 0.08 eV at −1.", "The following capture's numbers are only for information, and aren't settled, since one of its two states isn't counted as stable. At a charge of −1 the defect can capture a hole from the valence-band top, which frees 2.86 eV. The atoms then move, by 5.4 amu^½ Å in mass-weighted distance, and give 1.15 eV to phonons, so the emission peaks at 1.71 eV. Of that relaxation, 0.32 eV is the correction for the cell's size, mostly for the ions' polarisation beyond it. The motion and its forces are only those within the cell. By the forces that set off that motion, the phonons' mean energy is 59 meV, and so the Huang–Rhys factor is 20. That makes the band 0.61 eV wide at half its height in the cold, and 0.68 eV at 300 K. The two states' parabolas cross 0.63 eV up, which is the classical barrier to capture without light. Any error in DD-RSH-CAM's gap passes into these energies. This capture is at the level (0/−1), 2.86 eV above the valence-band top and 2.11 eV below the conduction-band bottom. That isn't among the levels above, since the state at a charge of 0 misses being stable by 0.38 eV where it comes nearest. In that state, with one unpaired electron and 62% of the atoms' spin on two Te, it has 2 Te at 1.80 to 2.19 Å, where O had 2 Te at 1.85 to 2.10 Å.", "In our tests on oxides of Zn, Cd or main-group metals, DD-RSH-CAM's gap was usually wider than the measured one, in nine of them by 0.7 eV on average. So this gap may be too wide, and levels may lie nearer one edge or both than is given."]}, "run_times": ["HSE06 single point, with a search for lower states, in our DFT code, 2 runs (48 atoms): 284 to 433 s each on 8 vCPUs (Intel Xeon).", "HSE06 relaxation, with a search for lower states, in our DFT code, 4 runs (48 atoms): 136 to 1,404 s each on 8 vCPUs (AMD EPYC, Intel Xeon).", "HSE06 band edges of the host in our DFT code (12 atoms): 13 s on 16 vCPUs (AMD EPYC).", "HSE06 relaxation of the host's own cell in our DFT code (12 atoms): 64 s on 8 vCPUs (Intel Xeon).", "HSE06 band edges of the host in our DFT code (12 atoms): 73 s on 8 vCPUs (Intel Xeon).", "DD-RSH-CAM single point, with a search for lower states, in our DFT code, 2 runs (48 atoms): 391 to 846 s each on 8 vCPUs (Intel Xeon).", "DD-RSH-CAM relaxation, with a search for lower states, in our DFT code, 4 runs (48 atoms): 320 to 1,928 s each on 8 vCPUs (Intel Xeon).", "DD-RSH-CAM band edges of the host in our DFT code (12 atoms): 32 s on 16 vCPUs (AMD EPYC).", "DD-RSH-CAM relaxation of the host's own cell in our DFT code (12 atoms): 380 s on 8 vCPUs (Intel Xeon).", "DD-RSH-CAM band edges of the host in our DFT code (12 atoms): 66 s on 8 vCPUs (AMD EPYC).", "HSE06 single point of a reference in our DFT code, 2 runs (2 atoms): 5 to 10 s each on 8 vCPUs (AMD EPYC).", "r²SCAN single point, with a search for lower states, in our DFT code, 3 runs (48 atoms): 31 to 58 s each on 8 vCPUs (Intel Xeon).", "r²SCAN single point of a reference in our DFT code, 2 runs (2 atoms): 4 to 9 s each on 8 vCPUs (AMD EPYC).", "G₀W₀ of the host in our DFT code (12 atoms): 9 s on 16 vCPUs (AMD EPYC).", "G₀W₀ of a doped supercell in our DFT code, 2 runs (48 atoms): 22 to 67 s each on 16 vCPUs (AMD EPYC)."]}